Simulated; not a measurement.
{"formula": "SiSeS", "space_group": "Cmmm", "property": "point defect", "of": {"defect": "N on S's site"}, "method": {"name": "HSE06 supercell at one k-point, with the atoms held where r²SCAN+rVV10 left them after a search in PBEsol, and corrected for its size", "program": "VASP 6.6.1, with our DFT code for the band gap and the permittivities, and pydefect 0.10.1 for the correction", "known_error": "Only two deep acceptors' levels were checked, which were 0.06 and 0.13 eV deeper than measured; it binds localised holes less deeply than our study in r²SCAN, by up to 2 eV in the widest gaps."}, "notes": ["Charges from +1 to −1 were calculated, in a supercell of 48 atoms whose images lie 11.0 Å apart. There, at one mean-value k-point, away from Γ, VASP relaxed ten defect structures with PBEsol, and then, with r²SCAN+rVV10, the best at each charge that the defect held. A relaxation stops, often at its first step in the second functional, once it is predicted to gain under 4 meV more in the first or 8 meV in the second, and that gain is counted. One that runs out of steps may have up to 50 meV left. The size correction (after Kumagai and Oba) uses a static permittivity of 3.8 to 8.2 by axis.", "Only the nearest neighbours are listed, so longer bonds may be left out.", "The remaining notes are on the crystal's structure and ground state.", "The gap in r²SCAN+rVV10 is typically 20 to 30% too narrow, by our tests."], "caution": "Some of these results are doubtful; see the notes after them.", "values": {"host_band_gap_eV": 3.04, "stable_charges": [0, -1], "further_charges_may_be_stable": true, "transition_levels": [{"charges": "0/-1", "above_valence_band_eV": 0.97, "below_conduction_band_eV": 2.07}]}, "structure": {"cell": {"a": 9.968, "b": 8.499, "c": 3.508}, "sites": [["Si", "4g", 0.139, 0, 0], ["Se", "4h", 0.2869, 0, 0.5], ["S", "4i", 0, 0.1907, 0]], "relaxed_in": "r²SCAN+rVV10", "starting_structure": "a calculated one from the Alexandria database"}, "ground_state": {"method": "r²SCAN+rVV10", "program": "our DFT code", "energy_above_hull_meV_per_atom": 16, "magnetic_order": "none"}, "notes_on_the_results": {"notes": ["VASP then ran HSE06 on three of the defect's structures and on the perfect cell, with the atoms held. Those are the states that were stable in r²SCAN or might become so, and the hybrid hasn't tested any other charge. The valence-band top is the perfect cell's highest level, moved by r²SCAN's step from its k-point to the true top, and the gap of 3.0 eV is HSE06's by our DFT code.", "As the Fermi level rises through the gap, the defect's charge goes from 0 to −1. (0/−1) lies 0.97 eV above the valence-band top and 2.07 eV below the conduction-band bottom. No positive state was found to be stable in the gap (but no starting structure put a second hole into the first one's distortion).", "Counting from the valence-band top, the study from r²SCAN+rVV10's energies, in the same gap, has (0/−1) at 1.28 eV. That study's energy at a charge of 0 isn't plain r²SCAN's, whose self-interaction tends to spread a carrier. The trapped hole's energy is taken from its orbital, as calculated in the same structure without that carrier.", "At a charge of −1, it has 2 Si at 1.67 Å, where S had 2 Si at 2.13 Å, and lies 0.6 Å off the site. At a charge of 0, with one unpaired electron and 58% of the atoms' spin on one N, it has 2 Si at 1.73 Å, where S had 2 Si at 2.13 Å, and lies 0.5 Å off the site.", "With self-interaction taken out, the study in r²SCAN traps a hole 1.28 eV from the valence-band top, at a charge of 0. Methods can differ by half an eV or more on such a carrier, even on one structure.", "HSE06 often makes so wide a gap too narrow, by a few tenths of an eV or, in the widest, by over 2 eV, so levels may lie further from one edge or both than is given, and one just inside the true gap may be missed."]}, "run_times": {"this_property": ["Our DFT code, r²SCAN single point, 2 runs (6 atoms): 6 s (64 k-points) and 10 s (288 k-points) on 4 vCPUs (AMD EPYC).", "Our DFT code, r²SCAN single point with band energies, 2 runs (6 atoms, 64 k-points): 6 s (bands at 11 k-points) and 10 s (bands at 95 k-points) on 4 vCPUs (AMD EPYC).", "Our DFT code, HSE06 single point with band energies (6 atoms, 64 k-points, bands at 2 k-points): 22 s on 16 vCPUs (Intel Xeon).", "Our DFT code, r²SCAN single point with band energies (6 atoms, 128 k-points, bands at 4 k-points): 6 s on 4 vCPUs (Intel Xeon).", "Our DFT code, r²SCAN DFPT Γ-point phonons, permittivity and Born charges with their ground state (6 atoms, 96 k-points, 324-point k-mesh for the density and further k-points of its own for the field's response): 41 s on 16 vCPUs (Intel Xeon).", "pydefect, finite-size charge corrections, 19 runs: 2 to 3 s each on 4 vCPUs (AMD EPYC), summing to 45 s.", "Its runs, timed or not, include those on the perfect crystal, and the semilocal search for the defect's structures."]}}